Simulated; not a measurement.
{"formula": "K2CrO3(SO4)", "space_group": "P2_1/c", "property": "orbital make-up of the electronic states", "method": {"name": "r²SCAN, with Löwdin's projections of the states", "program": "our DFT code", "known_error": "In our tests on 61 crystals, our DFT code and VASP agreed within 0.05 eV on a centre and 1 point on a share nine times in ten, but another choice of orbitals often changes a share by 10 to 60% of itself, and typically moves a centre by 0.1 eV, or by 0.3 for an early metal's d and 0.7 for a metal's p."}, "notes": ["Our DFT code projects the states on free atoms' orbitals, made orthogonal by Löwdin's method, and our own script averages over energy, so counts and shares are approximate.", "A shell's centre is the mean energy of the middle 80% of its filled states, over all its element's atoms, and its marks are the means around their 10% and 90% points. Its count includes its share of the bonds, so a formally empty shell has one too.", "What a shell has below the lowest energy that is counted, as in the 2s bands of N, O and F, is left out, so its count can be short.", "Energies are from the valence-band top, and states are counted down to −12 eV, or −17 for K 3p. A shell may have gaps between its marks, so its centre is a mean and needn't be a level. Weight in a distant band can pull a mark far out, and the centre too.", "The shares of the highest filled and the lowest empty state are means over any states that are degenerate with them. Those within 0.3 eV can differ, since a flatter band nearby can outweigh that state.", "The rest of the states lies in shells that aren't named, such as most elements' outer s, or in no orbital, as between the atoms. Most metals' empty p shells aren't projected on, so their neighbours' counts and shares take in part of that weight.", "The remaining notes are on the crystal's structure and ground state.", "In a chromate or an alkali metal's vanadate, the gap in r²SCAN can be too wide, as four were by 15 to 23% in our tests."], "values": {"filled_shells": {"K 3p": {"electrons_per_atom": 6.0, "centre_eV": -10.77, "lower_mark_eV": -10.9, "upper_mark_eV": -10.7}, "Cr 3d": {"electrons_per_atom": 3.9, "centre_eV": -3.75, "lower_mark_eV": -4.5, "upper_mark_eV": -2.9}, "S 3p": {"electrons_per_atom": 1.3, "centre_eV": -5.78, "lower_mark_eV": -7.5, "upper_mark_eV": -3.3}, "O 2p": {"electrons_per_atom": 4.8, "centre_eV": -2.4, "lower_mark_eV": -5.6, "upper_mark_eV": -0.4}}, "shares_within_0.3_eV_of_the_valence_band_top_percent": {"O 2p": 99, "the rest": 1}, "shares_within_0.3_eV_of_the_conduction_band_bottom_percent": {"Cr 3d": 53, "O 2p": 41, "the rest": 5}, "shares_of_the_highest_filled_state_percent": {"O 2p": 99, "the rest": 1}, "shares_of_the_lowest_empty_state_percent": {"Cr 3d": 54, "O 2p": 38, "the rest": 8}}, "structure": {"cell": {"a": 7.351, "b": 7.347, "c": 14.634, "beta": 118.11}, "sites": [["K", "4e", 0.0255, 0.1144, 0.1555], ["K", "4e", 0.4523, 0.7207, 0.639], ["Cr", "4e", 0.0972, 0.1656, 0.42], ["S", "4e", 0.4917, 0.7125, 0.8847], ["O", "4e", 0.0321, 0.7039, 0.5435], ["O", "4e", 0.0357, 0.0074, 0.6402], ["O", "4e", 0.163, 0.219, 0.847], ["O", "4e", 0.3289, 0.0886, 0.5318], ["O", "4e", 0.3641, 0.5818, 0.8055], ["O", "4e", 0.3893, 0.7021, 0.4376], ["O", "4e", 0.4084, 0.1571, 0.1525]], "relaxed_in": "r²SCAN", "starting_structure": "a calculated one from the Materials Project"}, "ground_state": {"method": "r²SCAN", "program": "our DFT code", "energy_above_hull_meV_per_atom": 0, "magnetic_order": "none"}, "notes_on_the_results": {"notes": ["The highest energy at which K 3p holds most of the states is −10.64 eV, and the next band begins 1.60 eV above that."]}, "run_times": {"this_property": ["Our DFT code, r²SCAN single point with density of states (44 atoms, 48 k-points, 320-point k-mesh for the density of states): 1.9 min on 16 vCPUs (AMD EPYC)."]}}